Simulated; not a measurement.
{"formula": "CuAuIn2S4", "space_group": "Fmm2", "property": "band gap under pressure", "method": {"name": "r²SCAN, from cells of slightly less and more volume with the shape and atoms relaxed, at 0 K", "program": "dft", "known_error": "In our tests of r²SCAN on nine mostly stiff crystals without moments, the gap's dE/d ln V was on average 1.0 eV from the measured one and its dE/dP 7 meV per GPa, though a soft crystal's error per GPa can be many times that."}, "notes": ["The slopes leave out spin–orbit coupling, which can change them.", "The remaining notes are on the crystal's structure and ground state.", "r²SCAN puts Cu's and Ag's filled d levels too high, so such a compound's gap is typically 0.6 to 1.1 eV too narrow, and can close."], "values": {"gap_slope_with_pressure_meV_per_GPa": 52.2, "gap_slope_with_log_volume_eV": -2.73, "least_direct_gap_slope_with_log_volume_eV": -2.73, "hydrostatic_bulk_modulus_GPa": 52.3}, "structure": {"cell": {"a": 7.994, "b": 7.987, "c": 11.441}, "sites": [["Cu", "4a", 0, 0, 0], ["Au", "4a", 0, 0, 0.4008], ["In", "8b", 0.25, 0.25, 0.2263], ["S", "8c", 0, 0.2469, 0.0972], ["S", "8d", 0.2151, 0, 0.8612]], "relaxed_in": "r²SCAN", "starting_structure": "a calculated one from the Alexandria database"}, "ground_state": {"method": "r²SCAN", "program": "dft", "energy_above_hull_meV_per_atom": 51, "band_gap_eV": 0.96, "band_gap_with_spin_orbit_eV": 0.97, "magnetic_order": "none"}, "notes_on_the_results": {"notes": ["With 2% less and more volume (steps of 0.02 in ln V), and the shape and atoms relaxed, the pressure changes by +1.11 and −0.98 GPa, which is a bulk modulus of 52.3 GPa. Each 1% of volume changes a by 0.17%, b by 0.42% and c by 0.41%.", "The r²SCAN gap changes by +56 meV when squeezed and by −54 meV when stretched, so dE/d ln V is −2.73 eV and dE/dP is 52.2 meV per GPa.", "The gap stays direct, so the least direct gap has nearly the same slope."]}, "run_times": {"this_property": ["r²SCAN relaxation in a fixed cell, 8 runs (8 atoms, 200 k-points): from 7 s (1 step) to 12 s (5 steps) on 16 vCPUs (AMD EPYC), summing to 81 s.", "r²SCAN single point with band energies, 3 runs (8 atoms): from 15 s (4×4×4 k-mesh, bands at 50 k-points) to 16 s (128 k-points, bands at 33 k-points) on 4 vCPUs (AMD EPYC), summing to 46 s.", "Together these used 25 vCPU-minutes."]}}